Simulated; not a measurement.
{"material": "amorphous SiO₂/largely crystalline HfO₂ with an oxide layer of 75% Na and 25% Dy", "family": "dipole layers between amorphous silica and largely crystalline hafnia", "design": {"dopant": "Na", "codopant": "Dy", "share": 25}, "added_cations_1e14_per_cm2": {"Dy": 1.81, "Na": 5.44}, "method": "Learned potentials made this structure. NEP89 quenched the two films, and PET-MAD relaxed them, and then, with every mass set to 25 u, melted the middle of the stack at 5000 K, held it at 3200 K for 4.5 ps, cooled it to 1400 K in 9 ps and then to 100 K, and relaxed it. r²SCAN in our DFT code at 500 eV (PAW, Γ point, dipole correction) then relaxed it for up to 12 steps, towards 0.12 eV/Å. Atoms tagged 0 stayed where the potentials put them, and those tagged 2 moved as one body. The undoped stacks' and crystalline oxides' values were calculated beforehand in our DFT code, with the same PAW files. A threshold shift is the vacuum step of a blank, which is the same stack with a layer of HfO₂, less this stack's. The learned potential is poor for open 4f shells, so it melted Y in place of Dy, and only the DFT relaxation tells the two apart. There Dy is trivalent, with its 4f electrons held in the core, so their levels are left out of the gap.", "check_against_measurements": "This method missed its check: for six elements, differences between mean shifts were 0.32 V off, where 0.25 was allowed and predicting no change gives 0.44. That supports a large change's direction, and not its size. The other quantities are unchecked. Measured with Dy alone, in other stacks: about −0.25 V from a 1 nm cap, of which an unknown share reached the interface (Van Elshocht et al., Journal of Vacuum Science and Technology B 27, 209, 2009). No measured shift was compared for Na.", "limits": "There is no silicon channel, gate metal or fixed charge, and the layer was put at the interface by hand. The potentials have no explicit long-range electrostatics. PET-MAD's energies favour large dipoles more than r²SCAN's do, so it probably exaggerates differences between layers. The slab's free faces can set its gap. The melt's height is fixed by an assumed volume for each oxide, which the added thickness mostly repeats.", "note": "This is one small glass. Its step scatters from glass to glass by 0.6 to 1.2 V, depending on the layer, so only the mean of many is a prediction. A state's shares are as our DFT code divides it among the atoms, and another division would give other shares.", "caution": "Some of these results are doubtful; see the notes after them.", "zero_of_the_shifts": "The blank only adds HfO₂ to HfO₂, which should shift nothing, yet its vacuum step lies 0.26 ± 0.05 V from that of the stack with no layer, for an unknown cause. So the zero of these shifts is unsure by about that much, and those from the blank were mostly more negative than the measured ones.", "threshold_shift_of_all_cells_V": {"mean": -1.34, "standard_error": 0.082, "cells": 127, "mean_from_the_stack_with_no_layer": -1.087}, "r2SCAN": {"vacuum_step_hafnia_less_silica_eV": 0.804, "slab_gap_eV": 3.06, "highest_filled_state_shares": {"O": 0.95, "Si": 0.0, "Hf": 0.04, "Na": 0.0, "Dy": 0.0}, "lowest_empty_state_shares": {"O": 0.69, "Si": 0.29, "Hf": 0.0, "Na": 0.02, "Dy": 0.0}, "threshold_shift_V": -2.665, "largest_force_left_eV_per_angstrom": 0.065, "dopants": {"Dy": {"effective_coordination_number": 5.09, "oxygen_bond_angstrom": 2.248, "share_of_its_oxygens_on_Si": 0.22, "share_of_its_oxygens_on_Hf": 0.78}, "Na": {"effective_coordination_number": 4.17, "oxygen_bond_angstrom": 2.426, "share_of_its_oxygens_on_Si": 0.57, "share_of_its_oxygens_on_Hf": 0.48}}, "Si_O_Si_bridges": 46, "oxygens_on_one_Si": 5, "O_O_bonds": 0}, "structure_from_the_learned_potentials": {"cell_angstrom": [10.5, 10.5, 28.0], "elements": "O O O O Si O Si O O O O O Si O O Si Si Si O Si Si O O O Si O Si O O Si O O O Si O O O O O Si Si O O Si O O O O O Si Si O O O O O O Si Si O Si O O O Si Si O O Si O O Si O Hf Hf O O O O O O O O O O O O Hf O O Hf Hf O O O Hf Hf O O Hf O Hf Hf O Hf Hf Hf Hf O O Hf O Hf O O O O O O O O O O Hf O O O O Hf Hf Hf Hf O O O O Hf O Hf O O Hf O O Na Na Na Na Dy O Na O O O O Na Dy O", "tags": "01001111001000010100011011110001001000001110110010001011111100011010110121211222221112211222122211121112112111222212111121112122211212222221211111111111111111", "positions_angstrom": [[7.958, 3.794, 7.482], [5.652, 8.359, 9.938], [5.118, 6.359, 5.182], [9.864, 5.05, 5.931], [2.884, 9.712, 9.371], [0.507, 2.857, 9.298], [3.193, 5.88, 12.866], [7.908, 9.768, 11.986], [9.252, 0.925, 7.634], [0.346, 1.408, 5.501], [4.094, 2.337, 11.583], [6.62, 9.999, 7.496], [1.799, 3.466, 8.445], [5.679, 4.941, 7.271], [5.818, 0.955, 5.323], [8.111, 6.589, 11.095], [1.825, 1.175, 6.178], [6.885, 8.825, 12.758], [1.164, 7.209, 6.389], [4.845, 2.131, 5.874], [5.746, 4.946, 5.638], [6.364, 3.682, 9.572], [6.301, 1.198, 12.193], [1.703, 10.051, 6.184], [2.771, 3.202, 11.22], [6.879, 9.018, 14.351], [7.247, 3.744, 10.994], [3.964, 5.354, 14.183], [5.318, 7.782, 7.512], [0.31, 5.913, 6.963], [3.46, 8.271, 5.837], [1.481, 2.2, 11.487], [8.858, 8.914, 8.663], [5.643, 9.071, 8.445], [3.135, 8.84, 10.726], [2.117, 8.838, 8.262], [7.311, 4.863, 5.174], [4.976, 3.59, 5.122], [1.847, 2.175, 7.466], [2.095, 8.552, 6.664], [9.038, 7.407, 9.113], [1.986, 6.841, 13.281], [7.606, 0.445, 9.881], [9.296, 1.217, 6.004], [7.602, 6.758, 9.532], [2.956, 3.565, 9.575], [4.357, 10.012, 8.763], [9.771, 6.56, 7.988], [7.38, 7.296, 12.328], [6.4, 3.652, 7.955], [5.002, 7.804, 5.912], [8.697, 2.614, 5.428], [9.616, 7.247, 10.683], [8.28, 0.032, 5.455], [10.142, 0.412, 10.065], [8.187, 2.481, 10.977], [4.185, 6.654, 11.712], [8.903, 0.058, 9.0], [7.884, 0.938, 11.649], [2.627, 4.557, 12.032], [6.719, 10.214, 5.859], [3.318, 1.574, 5.6], [5.481, 2.404, 7.384], [9.013, 1.274, 12.845], [0.838, 1.51, 10.145], [8.514, 4.124, 5.986], [2.133, 0.587, 9.663], [6.064, 8.851, 5.234], [5.337, 2.432, 12.673], [8.195, 5.012, 11.305], [1.253, 4.799, 7.696], [4.577, 8.126, 11.182], [6.336, 2.413, 21.054], [6.581, 2.378, 18.567], [7.8, 2.411, 22.447], [3.819, 10.047, 16.332], [8.531, 5.273, 17.566], [1.082, 5.914, 21.058], [1.083, 9.418, 21.054], [1.085, 2.417, 21.064], [9.058, 9.427, 20.857], [3.847, 7.667, 22.813], [5.359, 0.637, 19.182], [5.816, 4.079, 19.273], [8.872, 0.718, 15.713], [6.653, 4.159, 22.876], [3.81, 9.428, 20.858], [1.123, 9.416, 18.746], [2.712, 4.2, 19.141], [3.845, 4.165, 22.824], [5.223, 7.662, 21.348], [7.805, 5.91, 22.446], [3.834, 5.796, 17.34], [1.408, 7.666, 22.866], [9.061, 2.414, 20.865], [5.217, 0.664, 21.346], [2.31, 6.024, 18.589], [2.766, 8.192, 18.419], [5.292, 8.937, 12.38], [10.467, 0.667, 21.349], [2.643, 0.404, 18.605], [7.315, 9.297, 19.092], [4.278, 9.626, 18.264], [6.658, 7.662, 22.872], [9.548, 7.004, 17.774], [2.208, 0.772, 16.259], [7.805, 9.415, 22.443], [1.85, 2.482, 18.902], [7.845, 0.687, 18.939], [0.237, 0.715, 19.311], [2.555, 5.914, 22.443], [6.332, 9.413, 21.058], [2.554, 2.415, 22.452], [9.092, 4.166, 22.82], [0.544, 2.077, 17.187], [1.401, 0.664, 22.875], [1.309, 1.156, 14.547], [5.385, 8.021, 19.225], [0.753, 5.741, 17.246], [9.752, 3.662, 15.209], [9.092, 0.663, 22.822], [0.799, 9.953, 16.88], [0.218, 3.802, 19.17], [7.297, 8.128, 16.056], [6.65, 0.664, 22.872], [6.343, 9.496, 17.262], [3.843, 0.667, 22.82], [1.404, 4.168, 22.878], [10.47, 7.666, 21.344], [9.425, 0.758, 17.632], [9.938, 1.783, 14.474], [10.469, 4.163, 21.352], [8.461, 2.65, 17.74], [9.06, 5.916, 20.86], [9.097, 7.668, 22.814], [3.812, 5.911, 20.86], [2.554, 9.418, 22.442], [3.81, 2.419, 20.866], [5.217, 4.16, 21.351], [9.255, 9.217, 18.137], [6.334, 5.91, 21.061], [9.953, 3.92, 17.301], [7.644, 7.445, 18.297], [4.898, 2.431, 14.193], [0.43, 6.134, 14.804], [3.943, 7.318, 15.461], [0.997, 8.141, 11.822], [5.369, 1.416, 9.756], [5.97, 5.999, 18.29], [2.954, 2.517, 16.973], [7.496, 4.503, 15.5], [9.179, 7.472, 15.891], [0.43, 7.517, 19.228], [5.927, 2.905, 16.794], [6.226, 6.532, 16.092], [5.935, 0.696, 15.453], [4.216, 3.871, 15.86], [6.167, 3.774, 12.212]]}, "structure_after_r2SCAN": {"cell_angstrom": [10.5, 10.5, 28.0], "elements": "O O O O Si O Si O O O O O Si O O Si Si Si O Si Si O O O Si O Si O O Si O O O Si O O O O O Si Si O O Si O O O O O Si Si O O O O O O Si Si O Si O O O Si Si O O Si O O Si O Hf Hf O O O O O O O O O O O O Hf O O Hf Hf O O O Hf Hf O O Hf O Hf Hf O Hf Hf Hf Hf O O Hf O Hf O O O O O O O O O O Hf O O O O Hf Hf Hf Hf O O O O Hf O Hf O O Hf O O Na Na Na Na Dy O Na O O O O Na Dy O", "tags": "01001111001000010100011011110001001000001110110010001011111100011010110121211222221112211222122211121112112111222212111121112122211212222221211111111111111111", "positions_angstrom": [[7.958, 3.794, 7.482], [5.71, 8.38, 9.924], [5.118, 6.359, 5.182], [9.864, 5.05, 5.931], [2.898, 9.686, 9.391], [0.52, 2.844, 9.302], [3.37, 5.814, 12.773], [7.945, 9.671, 11.822], [9.252, 0.925, 7.634], [0.346, 1.408, 5.501], [4.173, 2.222, 11.47], [6.62, 9.999, 7.496], [1.799, 3.466, 8.445], [5.679, 4.941, 7.271], [5.818, 0.955, 5.323], [8.144, 6.528, 11.069], [1.825, 1.175, 6.178], [6.952, 8.769, 12.679], [1.164, 7.209, 6.389], [4.845, 2.131, 5.874], [5.746, 4.946, 5.638], [6.388, 3.649, 9.565], [6.423, 1.112, 12.179], [1.703, 10.051, 6.184], [2.86, 3.131, 11.175], [7.091, 8.977, 14.246], [7.28, 3.69, 10.989], [4.167, 5.278, 14.056], [5.318, 7.782, 7.512], [0.31, 5.913, 6.963], [3.46, 8.271, 5.837], [1.525, 2.188, 11.471], [8.858, 8.914, 8.663], [5.643, 9.071, 8.445], [3.185, 8.804, 10.722], [2.117, 8.838, 8.262], [7.311, 4.863, 5.174], [4.976, 3.59, 5.122], [1.847, 2.175, 7.466], [2.095, 8.552, 6.664], [9.052, 7.408, 9.123], [2.171, 6.788, 13.151], [7.641, 0.467, 9.822], [9.296, 1.217, 6.004], [7.626, 6.725, 9.511], [2.987, 3.531, 9.534], [4.357, 10.012, 8.763], [9.771, 6.56, 7.988], [7.397, 7.216, 12.29], [6.4, 3.652, 7.955], [5.002, 7.804, 5.912], [8.697, 2.614, 5.428], [9.638, 7.218, 10.676], [8.28, 0.032, 5.455], [10.196, 0.371, 10.006], [8.241, 2.451, 10.969], [4.326, 6.566, 11.575], [8.937, 0.045, 8.983], [7.988, 0.862, 11.571], [2.761, 4.479, 11.986], [6.719, 10.214, 5.859], [3.318, 1.574, 5.6], [5.481, 2.404, 7.384], [9.293, 1.082, 12.585], [0.864, 1.491, 10.142], [8.514, 4.124, 5.986], [2.161, 0.571, 9.664], [6.064, 8.851, 5.234], [5.388, 2.304, 12.607], [8.232, 4.957, 11.279], [1.253, 4.799, 7.696], [4.633, 8.087, 11.157], [6.852, 2.184, 20.723], [7.076, 2.145, 18.241], [8.316, 2.182, 22.116], [4.266, 9.816, 16.033], [9.041, 5.073, 17.247], [1.598, 5.685, 20.726], [1.599, 9.189, 20.723], [1.601, 2.188, 20.733], [9.574, 9.198, 20.525], [4.363, 7.438, 22.482], [5.849, 0.436, 18.86], [6.316, 3.843, 18.945], [9.394, 0.532, 15.382], [7.169, 3.93, 22.545], [4.326, 9.199, 20.527], [1.622, 9.197, 18.416], [3.195, 3.978, 18.847], [4.361, 3.936, 22.493], [5.739, 7.433, 21.016], [8.321, 5.681, 22.115], [4.317, 5.613, 17.159], [1.924, 7.437, 22.535], [9.577, 2.185, 20.534], [5.733, 0.435, 21.015], [2.744, 5.814, 18.368], [3.263, 7.97, 18.104], [5.339, 8.871, 12.376], [10.983, 0.438, 21.018], [3.136, 0.181, 18.299], [7.847, 9.063, 18.78], [4.774, 9.41, 17.97], [7.174, 7.432, 22.541], [10.059, 6.806, 17.374], [2.691, 0.587, 15.916], [8.321, 9.186, 22.112], [2.368, 2.246, 18.602], [8.335, 0.448, 18.574], [0.738, 0.503, 18.977], [3.071, 5.685, 22.112], [6.848, 9.184, 20.726], [3.07, 2.186, 22.12], [9.609, 3.936, 22.489], [1.054, 1.872, 16.855], [1.917, 0.434, 22.544], [1.733, 0.901, 14.204], [5.903, 7.79, 18.921], [1.248, 5.523, 16.914], [10.234, 3.471, 14.888], [9.608, 0.434, 22.49], [1.31, 9.755, 16.549], [0.718, 3.596, 18.861], [7.684, 7.856, 15.786], [7.166, 0.435, 22.541], [6.793, 9.269, 16.987], [4.359, 0.438, 22.489], [1.92, 3.938, 22.547], [10.986, 7.437, 21.013], [9.94, 0.537, 17.297], [10.393, 1.607, 14.137], [10.985, 3.934, 21.021], [8.961, 2.436, 17.422], [9.576, 5.687, 20.529], [9.613, 7.438, 22.482], [4.328, 5.682, 20.529], [3.07, 9.189, 22.11], [4.326, 2.19, 20.534], [5.733, 3.931, 21.02], [9.788, 8.991, 17.816], [6.85, 5.68, 20.73], [10.453, 3.703, 17.016], [8.134, 7.247, 17.884], [4.896, 2.235, 14.095], [0.719, 5.715, 14.5], [4.237, 7.216, 15.366], [0.943, 8.266, 12.137], [5.451, 1.367, 9.721], [6.444, 5.79, 18.029], [3.45, 2.305, 16.715], [7.96, 4.221, 15.309], [9.585, 7.26, 15.498], [0.929, 7.277, 18.887], [6.423, 2.706, 16.467], [6.635, 6.253, 15.799], [6.251, 0.497, 15.225], [4.638, 3.788, 15.742], [6.194, 3.68, 12.193]]}, "notes_on_the_results": {"known_limit": "Where our DFT code holds a lanthanide's 4f shell in the core, it uses pslibrary's PAW files with an added f projector. That projector was set by agreement with VASP, so a repeat in VASP isn't wholly independent. "}, "run_times": ["melt and quench of 2 cells with the learned potential PET-MAD, 64 runs (158 atoms): 2,603 to 5,170 s each on 4 vCPUs (AMD EPYC, Intel Xeon).", "r²SCAN relaxation in our DFT code, 127 runs (158 atoms): 119 to 779 s each on 16 vCPUs (AMD EPYC, Intel Xeon).", "HSE06 single point in our DFT code, 4 runs (158 atoms): 431 to 1,361 s each on 16 vCPUs (AMD EPYC, Intel Xeon)."]}